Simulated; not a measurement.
{"reaction": "W(NEt2)5 → W(NHEt)(NEt2)4 + C2H4", "what": "Loss of an alkene from NEt2 in pentakis(diethylamido)tungsten, in the gas", "ligands": {"NEt2": "diethylamido", "NHEt": "ethylamido"}, "about": "Each species is calculated as one uncharged molecule in vacuum, in its lowest form found, whatever its form in a real solid, liquid or vapour. Molecules are chosen to fill series, and some have never been made.", "series": ["Loss of an alkene from NEt2 in M(NEt2)5, in the gas", "Loss of an alkene from X in WX5, in the gas"], "method": {"program": "The DFT code, in Gaussian basis sets, with all electrons and scalar relativity (X2C).", "structures": "Shapes, conformers and spins were searched with the learned potential OrbMol-v2. The lowest few of each spin were then relaxed in PBE0-D3(BJ), which also gave the harmonic vibrations. That used x2c-TZVPPall on C and H, and the energies' basis on other atoms.", "energies": "Single points on those structures, each with a search for lower electronic states, in x2c-TZVPPall (quadruple zeta from K on) with added diffuse functions, and with no counterpoise correction. Open shells are unrestricted, and so is a singlet where that lowers it. Each species has the spin that is lowest in ωB97M-V, which is the main method. ωB97M(2) is a double hybrid. Its second-order term can fail badly for a partly filled d shell, above all in the first row.", "thermal_terms": "An ideal gas at 1 bar, of rigid rotors with PBE0-D3(BJ)'s unscaled harmonic vibrations. The entropy of modes under about 100 cm⁻¹ is damped by Grimme's formula. Only one conformer counts, so entropies and free energies of floppy molecules are rough. All the methods share these terms, and the spin–orbit shift.", "charges_and_bond_orders": "Intrinsic charges and spin populations come from the DFT code's own form of intrinsic atomic orbitals, and bond orders are Wiberg–Mayer indices in similar orbitals.", "spin_orbit_coupling": "Its shift is that of self-consistent two-component PBE0, in a triple-zeta basis with spin–orbit core potentials on heavy atoms. A light degenerate radical has its first-order lowering instead, and a free F, Cl or Br atom has its hydride's shift plus that lowering (an atom's from the DFT code's built-in PBE atom)."}, "check_against_measurements": "This kind of step is unchecked, as the check had no such case. On 16 measured enthalpies of reductive elimination (of H2, CH4, SiH4 or a halogen, mostly from groups 13 and 14), ωB97M-V is off by a mean of 11 kJ/mol (3.7%), and passes the marks that were set beforehand.", "check_of_the_search": "Of 139 random reactions that were searched again, with 2.5 times the effort and other random starts, 0 of 263 species and 2 of 32 saddles came out over 4 kJ/mol lower. The largest fall in a barrier was 41 kJ/mol (13%). The reaction enthalpies moved by a mean of 0.1 kJ/mol (0.04%). That leaves out 1 whose repeat hadn't ended.", "products_less_reactants": {"enthalpy_at_298_K_kJ_per_mol": {"ωB97M-V": 39.5, "PBE0-D3(BJ)": 50.5, "r²SCAN-D4": 42.9, "ωB97M(2)": 45.8}, "agreement": "The 4 values agree on its sign. They span 11 kJ/mol, or 28% of ωB97M-V's.", "its_parts_kJ_per_mol": {"ωB97M-V electronic energy": 51.9, "spin–orbit shift": 0.1, "PBE0-D3(BJ) zero-point energy": -17.2, "heating to 298 K": 4.7}, "PBE0-D3(BJ)_entropy_at_298_K_J_per_mol_K": 184, "ωB97M-V_Gibbs_energy_at_1_bar_kJ_per_mol": {"298 K": -15, "500 K": -53, "700 K": -89}, "D3(BJ)_dispersion's_part_of_PBE0's_value_kJ_per_mol": 27.3}, "barrier": {"path": "One step, in the reactant's spin, in which a hydrogen moves from the alkyl group's second carbon to the ligand's donor atom, whose bond to that group breaks. No other mechanism was searched, and one may be faster.", "search": "It's the lowest found in 48 tries with the learned potential OrbMol-v2, refined in PBE0-D3(BJ). Only the potential's own saddle, which lies close by, was followed downhill to both sides.", "check_against_measurements": "This kind of step is unchecked, as the check had no such case. A check on 9 measured activation energies (of β-hydride elimination from alkyls of B, Al and Ga, and of the decay of SiH4, Si2H6 and GeH4) missed its marks, as only 5 gave a saddle in PBE0. With ωB97M-V added for such saddles, 9 of the same cases give one, and ωB97M-V is off by a mean of 10 kJ/mol (6.3%), and most on Si2H6, whose saddle lies under its products. Its changes between like molecules are 83% off, and too few are clear for a verdict.", "from_the_separate_reactants_to_the_saddle_without_tunnelling": {"enthalpy_at_298_K_kJ_per_mol": {"ωB97M-V": 272.1, "PBE0-D3(BJ)": 263.1, "r²SCAN-D4": 257.4, "ωB97M(2)": 274.2}, "agreement": "The 4 values agree on its sign. They span 17 kJ/mol, or 6% of ωB97M-V's.", "its_parts_kJ_per_mol": {"ωB97M-V electronic energy": 288.2, "spin–orbit shift": -0.4, "PBE0-D3(BJ) zero-point energy": -15.7, "heating to 298 K": 0.1}, "PBE0-D3(BJ)_entropy_at_298_K_J_per_mol_K": 5, "ωB97M-V_Gibbs_energy_at_1_bar_kJ_per_mol": {"298 K": 271, "500 K": 270, "700 K": 269}, "D3(BJ)_dispersion's_part_of_PBE0's_value_kJ_per_mol": -4.2}, "saddle_in_PBE0-D3(BJ)": {"imaginary_wavenumber_cm⁻¹": 916, "breaking": [{"bond": "C–H", "length_Å": 1.69, "order": 0.3}, {"bond": "N–C", "length_Å": 1.531, "order": 0.9}], "forming": [{"bond": "N–H", "length_Å": 1.152, "order": 0.57}], "moving_hydrogen's_intrinsic_charge_e": 0.25, "centre's_intrinsic_charge_e": 1.47, "atoms_Å": "W 0.000 0.000 0.000; C -2.212 -2.387 -2.811; C -0.953 -1.580 -2.523; N -0.489 -1.610 -1.141; C -0.378 -2.993 -0.691; C 0.608 -3.850 -1.472; H -2.044 -3.465 -2.783; H -2.579 -2.140 -3.809; H -3.004 -2.154 -2.096; H -1.140 -0.550 -2.794; H -0.157 -1.934 -3.194; H -1.362 -3.477 -0.731; H -0.087 -2.983 0.352; H 0.307 -3.992 -2.512; H 1.606 -3.410 -1.475; H 0.677 -4.840 -1.014; C -1.839 3.420 1.530; C -0.443 3.119 1.039; N -0.299 1.646 1.431; C 0.220 1.594 2.807; C 1.709 1.822 2.938; H -1.422 1.786 1.646; H -2.507 3.821 0.767; H -1.875 4.056 2.416; H 0.370 3.685 1.501; H -0.323 3.196 -0.039; H -0.330 2.349 3.382; H -0.042 0.629 3.234; H 2.010 2.787 2.527; H 2.274 1.048 2.421; H 1.997 1.807 3.992; C 3.861 1.795 -0.011; C 2.475 1.594 -0.599; N 1.868 0.295 -0.315; C 2.746 -0.846 -0.534; C 3.129 -1.036 -1.991; H 3.878 1.596 1.060; H 4.162 2.833 -0.163; H 4.612 1.164 -0.490; H 2.532 1.751 -1.683; H 1.801 2.355 -0.208; H 2.233 -1.738 -0.174; H 3.646 -0.740 0.081; H 2.235 -1.176 -2.601; H 3.763 -1.918 -2.106; H 3.681 -0.179 -2.380; C -2.576 -0.994 1.529; C -1.357 -1.561 2.231; N -0.101 -1.160 1.628; C 1.043 -1.572 2.428; C 1.341 -3.066 2.447; H -2.621 0.096 1.604; H -3.487 -1.379 1.989; H -2.595 -1.285 0.476; H -1.369 -1.247 3.286; H -1.436 -2.657 2.246; H 1.927 -1.044 2.070; H 0.889 -1.242 3.466; H 2.155 -3.263 3.147; H 0.481 -3.654 2.771; H 1.651 -3.430 1.466; C -3.113 1.110 -2.168; C -2.063 1.716 -1.252; N -0.709 1.197 -1.403; C -0.084 1.576 -2.663; C 0.185 3.066 -2.822; H -4.069 1.607 -1.995; H -3.248 0.047 -1.970; H -2.869 1.232 -3.226; H -2.377 1.585 -0.211; H -2.055 2.802 -1.388; H 0.850 1.021 -2.759; H -0.706 1.255 -3.508; H 0.705 3.242 -3.767; H 0.807 3.450 -2.014; H -0.736 3.649 -2.844"}}, "rates": {"method": "Transition-state theory for this one path, with no tunnelling or recrossing. It's capped where the step or its reverse would outrun the collisions of hard spheres 5 Å across. It's the forward rate alone, in the high-pressure limit, so a small molecule at a reactor's pressure can be far slower, and a surface far faster. The rates aren't checked against measurements, and an error of 10 kJ/mol changes one 8-fold at 300 °C. The methods share their entropies, whose error can be tenfold too, and isn't in the spread.", "200 °C": {"log10_of_the_rate_per_s": {"ωB97M-V": -16.8, "PBE0-D3(BJ)": -15.8, "r²SCAN-D4": -15.2, "ωB97M(2)": -17.0}, "spread_across_methods_in_powers_of_ten": 1.9, "in_ωB97M-V": {"set_by": "the saddle", "ΔH_kJ_per_mol": 272, "log10_of_the_prefactor_of_exp(−ΔH/RT)_per_s": 13.3}}, "300 °C": {"log10_of_the_rate_per_s": {"ωB97M-V": -11.5, "PBE0-D3(BJ)": -10.6, "r²SCAN-D4": -10.1, "ωB97M(2)": -11.7}, "spread_across_methods_in_powers_of_ten": 1.5, "in_ωB97M-V": {"set_by": "the saddle", "ΔH_kJ_per_mol": 272, "log10_of_the_prefactor_of_exp(−ΔH/RT)_per_s": 13.3}}, "400 °C": {"log10_of_the_rate_per_s": {"ωB97M-V": -7.7, "PBE0-D3(BJ)": -7.0, "r²SCAN-D4": -6.6, "ωB97M(2)": -7.9}, "spread_across_methods_in_powers_of_ten": 1.3, "in_ωB97M-V": {"set_by": "the saddle", "ΔH_kJ_per_mol": 272, "log10_of_the_prefactor_of_exp(−ΔH/RT)_per_s": 13.4}}}, "species": [{"species": "W(NEt2)5", "name": "pentakis(diethylamido)tungsten", "formula": "C20H50N5W", "spin": "doublet", "⟨S²⟩_in_ωB97M-V": 0.756, "starts_relaxed": {"by the learned potential": 104, "by DFT, until clearly higher": 1}, "in_PBE0-D3(BJ)": {"bonds_to_the_centre": [{"ligand": "NEt2", "count": 2, "distances_Å": {"W–N": 2.035}, "bond_order": 0.87, "relaxed_force_constant_N_per_m": 265, "ligand's_intrinsic_charge_e": -0.33}, {"ligand": "NEt2", "count": 1, "distances_Å": {"W–N": 1.956}, "bond_order": 1.05, "relaxed_force_constant_N_per_m": 329, "ligand's_intrinsic_charge_e": -0.21}, {"ligand": "NEt2", "count": 2, "distances_Å": {"W–N": 2.021}, "bond_order": 0.85, "relaxed_force_constant_N_per_m": 260, "ligand's_intrinsic_charge_e": -0.32}], "angles_degrees": {"N–W–N": [87, 88, 89, 91, 96, 104, 105, 151, 169]}, "centre's_charge_e": {"intrinsic": 1.47, "Bader": 2.44}, "centre's_intrinsic_spin_population": 0.92, "dipole_moment_D": 0.37, "highest_filled_level_eV": -4.1, "orbital_gap_eV": 3.21, "zero_point_energy_kJ_per_mol": 1835.3, "entropy_at_298_K_J_per_mol_K": 884, "strongest_harmonic_infrared_bands_[cm⁻¹,km/mol]": [[1042, 278], [2958, 199], [2992, 212], [3047, 275], [3127, 179]], "atoms_Å": "W 0.000 0.000 0.000; C -2.634 -2.050 -2.497; C -1.178 -1.614 -2.407; N -0.626 -1.621 -1.060; C -0.593 -2.993 -0.558; C 0.182 -3.979 -1.423; H -2.774 -3.094 -2.211; H -2.997 -1.945 -3.522; H -3.264 -1.437 -1.849; H -1.072 -0.615 -2.809; H -0.578 -2.266 -3.054; H -1.612 -3.380 -0.416; H -0.130 -2.975 0.420; H -0.323 -4.223 -2.358; H 1.173 -3.590 -1.667; H 0.313 -4.913 -0.872; C -2.168 3.251 1.349; C -0.745 2.870 0.960; N -0.366 1.506 1.309; C -0.126 1.455 2.748; C 1.284 1.874 3.135; H -2.319 3.237 2.429; H -2.890 2.565 0.905; H -2.398 4.261 1.001; H -0.054 3.569 1.452; H -0.603 3.016 -0.106; H -0.841 2.106 3.264; H -0.306 0.453 3.122; H 1.529 2.868 2.754; H 2.009 1.170 2.731; H 1.395 1.897 4.222; C 3.810 1.640 0.245; C 2.581 1.434 -0.627; N 1.905 0.167 -0.407; C 2.699 -1.010 -0.710; C 2.920 -1.216 -2.201; H 3.565 1.528 1.301; H 4.203 2.647 0.092; H 4.609 0.939 0.003; H 2.881 1.552 -1.678; H 1.863 2.228 -0.421; H 2.182 -1.880 -0.309; H 3.668 -0.965 -0.197; H 1.960 -1.313 -2.711; H 3.499 -2.125 -2.380; H 3.466 -0.385 -2.651; C -2.235 -1.229 1.927; C -0.873 -1.724 2.373; N 0.248 -1.189 1.616; C 1.499 -1.527 2.273; C 1.860 -3.009 2.288; H -2.323 -0.147 2.032; H -3.015 -1.695 2.533; H -2.428 -1.489 0.883; H -0.738 -1.487 3.441; H -0.877 -2.822 2.329; H 2.301 -0.968 1.793; H 1.459 -1.177 3.317; H 2.820 -3.149 2.791; H 1.121 -3.608 2.821; H 1.952 -3.409 1.276; C -2.761 1.441 -2.925; C -2.045 1.525 -1.582; N -0.635 1.150 -1.529; C 0.123 1.644 -2.664; C 0.244 3.160 -2.744; H -3.814 1.684 -2.771; H -2.714 0.451 -3.375; H -2.366 2.160 -3.644; H -2.581 0.900 -0.857; H -2.177 2.555 -1.226; H 1.114 1.199 -2.630; H -0.327 1.286 -3.600; H 0.805 3.447 -3.637; H 0.766 3.563 -1.875; H -0.733 3.644 -2.800"}}, {"species": "W(NHEt)(NEt2)4", "name": "tetrakis(diethylamido)(ethylamido)tungsten", "formula": "C18H46N5W", "spin": "doublet", "⟨S²⟩_in_ωB97M-V": 0.755, "starts_relaxed": {"by the learned potential": 96, "by DFT, until clearly higher": 2}, "in_PBE0-D3(BJ)": {"bonds_to_the_centre": [{"ligand": "NHEt", "count": 1, "distances_Å": {"W–N": 1.991}, "bond_order": 0.91, "relaxed_force_constant_N_per_m": 312, "ligand's_intrinsic_charge_e": -0.32}, {"ligand": "NEt2", "count": 1, "distances_Å": {"W–N": 1.962}, "bond_order": 1.01, "relaxed_force_constant_N_per_m": 324, "ligand's_intrinsic_charge_e": -0.24}, {"ligand": "NEt2", "count": 2, "distances_Å": {"W–N": 2.02}, "bond_order": 0.86, "relaxed_force_constant_N_per_m": 263, "ligand's_intrinsic_charge_e": -0.31}, {"ligand": "NEt2", "count": 1, "distances_Å": {"W–N": 2.004}, "bond_order": 0.89, "relaxed_force_constant_N_per_m": 290, "ligand's_intrinsic_charge_e": -0.32}], "angles_degrees": {"N–W–N": [82, 88, 89, 94, 97, 108, 112, 141, 167]}, "centre's_charge_e": {"intrinsic": 1.48, "Bader": 2.46}, "centre's_intrinsic_spin_population": 0.93, "dipole_moment_D": 0.39, "highest_filled_level_eV": -4.13, "orbital_gap_eV": 3.27, "zero_point_energy_kJ_per_mol": 1683.9, "entropy_at_298_K_J_per_mol_K": 849, "strongest_harmonic_infrared_bands_[cm⁻¹,km/mol]": [[1041, 175], [2991, 165], [3047, 168], [3119, 140], [3135, 140]], "atoms_Å": "W 0.000 0.000 0.000; C 1.498 1.139 3.795; C 1.868 1.101 2.321; N 0.699 1.140 1.475; H 0.872 0.283 4.054; H 0.939 2.047 4.036; H 2.390 1.119 4.425; H 2.549 1.937 2.103; H 2.418 0.185 2.111; H 0.134 1.943 1.714; C -1.647 -1.629 3.102; C -0.773 -2.119 1.957; N -1.075 -1.493 0.681; C -2.337 -1.904 0.090; C -2.333 -3.335 -0.424; H -1.525 -0.553 3.235; H -2.705 -1.836 2.931; H -1.362 -2.126 4.032; H -0.851 -3.212 1.878; H 0.266 -1.903 2.203; H -3.163 -1.796 0.807; H -2.560 -1.225 -0.735; H -2.161 -4.055 0.377; H -1.561 -3.475 -1.180; H -3.300 -3.572 -0.874; C 2.827 -2.659 1.545; C 1.996 -2.363 0.301; N 1.779 -0.957 0.010; C 3.042 -0.334 -0.360; C 2.950 1.069 -0.930; H 2.383 -2.209 2.435; H 3.848 -2.284 1.455; H 2.887 -3.737 1.707; H 1.028 -2.853 0.387; H 2.498 -2.828 -0.563; H 3.723 -0.306 0.502; H 3.548 -0.980 -1.096; H 3.953 1.421 -1.180; H 2.343 1.101 -1.834; H 2.519 1.768 -0.212; C -0.516 1.664 -3.704; C -1.023 0.505 -2.856; N -0.013 -0.108 -2.001; C 0.865 -0.951 -2.808; C 0.348 -2.370 -2.972; H -1.325 2.067 -4.317; H 0.284 1.358 -4.379; H -0.132 2.471 -3.079; H -1.847 0.841 -2.230; H -1.435 -0.264 -3.525; H 0.993 -0.499 -3.798; H 1.854 -0.991 -2.360; H -0.668 -2.384 -3.371; H 0.985 -2.937 -3.656; H 0.342 -2.879 -2.009; C -2.351 3.391 -1.109; C -1.239 2.675 -0.356; N -1.530 1.315 0.066; C -2.745 1.230 0.859; C -2.742 2.071 2.130; H -3.218 3.579 -0.474; H -1.991 4.357 -1.467; H -2.686 2.814 -1.972; H -0.344 2.647 -0.983; H -0.962 3.301 0.509; H -3.616 1.513 0.252; H -2.892 0.193 1.141; H -2.684 3.141 1.925; H -3.661 1.895 2.692; H -1.901 1.802 2.773"}}, {"species": "C2H4", "name": "ethylene", "formula": "C2H4", "smiles": "C=C", "spin": "singlet"}], "run_times": ["search over shapes, conformers and spins, with the learned potential OrbMol-v2, 3 runs (6 to 76 atoms): 14 to 3,668 s each on 4 vCPUs (AMD EPYC).", "PBE0-D3(BJ) relaxations and vibrations, in the DFT code, 2 runs (70 to 76 atoms): 172 to 184 s each on one H200.", "single points in four functionals, with PBE0's charges and bond orders, in the DFT code, 3 runs (70 to 76 atoms): 83 to 98 s each on one H200.", "PBE0-D3(BJ) relaxations and vibrations, in the DFT code (6 atoms): 10 s on 4 vCPUs (AMD EPYC).", "single points in four functionals, with PBE0's charges and bond orders, in the DFT code (6 atoms): 17 s on 4 vCPUs (AMD EPYC).", "PBE0 single points without and with spin–orbit coupling, in the DFT code, 3 runs (70 to 76 atoms): 759 to 995 s each on 32 vCPUs (AMD EPYC).", "PBE0 single points without and with spin–orbit coupling, in the DFT code (6 atoms): 3 s on 4 vCPUs (AMD EPYC).", "search for the saddle point, with the learned potential OrbMol-v2 (76 atoms): 6,433 s on 4 vCPUs (AMD EPYC).", "PBE0-D3(BJ) saddle search and vibrations, in the DFT code (76 atoms): 165 s on one H200."]}